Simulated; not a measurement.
{"formula": "Na", "space_group": "Im-3m", "property": "sound speeds, the Debye temperature, and rough estimates of the thermal conductivity", "method": {"name": "Christoffel's equation for sound, starting from the crystal as relaxed in r²SCAN", "program": "VASP 6.6.1", "run_in": "r²SCAN", "by_quantity": ["Debye temperature, longitudinal speed of sound, transverse speed of sound: r²SCAN, from the elastic constants"], "in_general": "The elastic constants, from strained cells in the ground state's own method, give the speeds and the Debye temperature. Cahill's model gives the conductivity of a glass, and Slack's formula a rough one for the crystal, with no scattering calculated and the anharmonicity guessed from Poisson's ratio. In our test on 51 measured crystals, with r²SCAN's elastic constants, Slack's was typically off by a factor of 2.6, either way. The ground state's own program gives the stresses. Our own scripts fit the elastic constants to them, and apply the published formulas.", "as_run": ["VASP left the PAW compensation charge out of the functional (LNOAUGXC), except in each run's rough start in PBEsol."]}, "structure": {"cell": {"a": 4.217}, "sites": [["Na", "2a", 0, 0, 0]], "relaxed_in": "r²SCAN", "starting_structure": "a measured one from the Crystallography Open Database"}, "values": {"longitudinal_sound_speed_of_a_polycrystal_in_km/s": 3.39, "shear_sound_speed_of_a_polycrystal_in_km/s": 1.69, "Debye_mean_of_the_sound_speeds_in_km/s": 1.76, "highest_sound_speed_in_any_direction_in_km/s": 4.0, "lowest_sound_speed_in_any_direction_in_km/s": 0.88, "acoustic_impedance_of_a_polycrystal_in_MRayl": 3.4, "Debye_temperature_from_the_elastic_constants_in_K": 156, "least_lattice_thermal_conductivity_at_300_K_by_Cahill's_model_in_W/(m_K)": 0.33, "lattice_thermal_conductivity_at_300_K_by_Slack's_formula_in_W/(m_K)": null}, "notes_on_the_results": {"notes": ["Sound, from the elastic constants by VASP's r²SCAN: in a polycrystal 3.39 km/s lengthwise and 1.69 in shear, from a bulk modulus of 7.7 GPa, a shear modulus of 2.9 GPa and a density of 1.01 g/cm³. Its acoustic impedance is 3.4 MRayl.", "The three waves' speeds in km/s are 2.95, 2.51 and 2.51 along a. Over all directions they range from 0.88 to 4.00.", "Debye temperature: 156 K, from a mean speed of 1.76 km/s, which is over the single crystal's directions and weights the slowest waves most.", "Cahill's model gives 0.33 W/(m K) at 300 K for the conductivity that its lattice would have as a glass, which is roughly the least that it could have.", "In r²SCAN it is a metal, whose electrons carry and scatter heat, so Slack's estimate is left out.", "VASP left the PAW compensation charge out of the functional (LNOAUGXC), except in each run's rough start in PBEsol. The crystal was first relaxed again with that setting, which made its volume 0.7% larger. This calculation doesn't test the error that LNOAUGXC itself brings.", "Each strained cell's stress is from a further run on its relaxed atoms, which was restarted until that stress changed by under 0.004 GPa."]}, "run_times": {"this_calculation": ["VASP, r²SCAN single point for the elastic constants, 3 runs (1 atom): from 12 s (5×5×5 k-mesh, light settings) to 16 min (22×22×22 k-mesh, restarted until its stress was steady) on 4 vCPUs (AMD EPYC), summing to 26 min.", "The learned potential PET-OMat, finite-difference Hessian to precondition DFT's relaxation for the elastic constants, 4 runs (1 atom): 1 to 16 s each on 4 vCPUs (AMD EPYC), summing to 29 s.", "VASP, r²SCAN relaxation for the elastic constants, 2 runs (1 atom, 3 steps): 1.8 min (11×11×11 k-mesh) and 3.0 min (15×15×15 k-mesh) on 4 vCPUs (AMD EPYC).", "VASP, r²SCAN relaxation in a fixed cell for the elastic constants, 2 runs (1 atom, 22×22×22 k-mesh, 1 step): 5.5 to 6.4 min each on 4 vCPUs (AMD EPYC).", "Together these used 2.9 vCPU-hours."]}}